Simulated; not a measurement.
{"formula": "BaFe12O19", "space_group": "P6_3/mmc", "property": "relaxed structure and ground state", "method": {"name": "r²SCANh", "program": "dft", "in_general": "The crystal is relaxed with density functional theory in a plane-wave PAW code, using r²SCANh, a hybrid of r²SCAN with a tenth of exact exchange, with spin. DFT starts from a learned potential's guess (PET-MAD or PET-OMat) where that lies near the starting structure, and from the starting structure too where the guess goes far. A few collinear magnetic orders are tried wherever a moment survives, and the relaxation keeps the starting symmetry unless such an order lowers it. All this is at 0 K, for perfectly ordered crystals, without zero-point energy, spin–orbit coupling, a Hubbard U or long-range dispersion forces. Here r²SCAN relaxes each crystal first and searches its magnetic orders. r²SCANh then relaxes it again on a coarser k-mesh, and its energy is corrected to the usual mesh by the change that r²SCAN shows between the two. That leaves an error of about 2 meV per atom in an insulator, and up to 20 in a metal. Where both functionals give a crystal no moments and a gap of over 0.15 eV, and r²SCAN shows that the coarser mesh displaces its structure, that is corrected in the same way."}, "values": {"volume_Å3_per_atom": 10.79, "density_g_per_cm3": 5.34, "formation_energy_eV_per_atom": -1.929, "band_gap_eV": 2.2, "least_direct_gap_eV": 2.62, "magnetic_order": "ferrimagnetic", "net_spin_moment_μB_per_formula_unit": 20.0, "largest_atomic_spin_moment_μB": 3.95}, "structure": {"cell": {"a": 5.876, "c": 23.096}, "sites": [["Ba", "2c", "1/3", "2/3", 0.25], ["Fe", "2a", 0, 0, 0], ["Fe", "2b", 0, 0, 0.25], ["Fe", "4f", "1/3", "2/3", 0.5271], ["Fe", "4f", "1/3", "2/3", 0.6903], ["Fe", "12k", 0.1687, 0.3374, 0.1082], ["O", "4e", 0, 0, 0.1511], ["O", "4f", "1/3", "2/3", 0.0548], ["O", "6h", 0.8182, 0.6364, 0.25], ["O", "12k", 0.1569, 0.3138, 0.5519], ["O", "12k", 0.4982, -0.0036, 0.1493]], "relaxed_in": "r²SCANh", "starting_structure": "a measured one from the Crystallography Open Database", "before_relaxation": {"space_group": "P6_3/mmc", "cell": {"a": 5.865, "c": 23.099}, "sites": [["Ba", "2c", "1/3", "2/3", 0.25], ["Fe", "2a", 0, 0, 0], ["Fe", "2b", 0, 0, 0.25], ["Fe", "4f", "1/3", "2/3", 0.528], ["Fe", "4f", "1/3", "2/3", 0.6897], ["Fe", "12k", 0.1666, 0.3332, 0.1083], ["O", "4e", 0, 0, 0.1519], ["O", "4f", "1/3", "2/3", 0.0555], ["O", "6h", 0.812, 0.624, 0.25], ["O", "12k", 0.159, 0.318, 0.5523], ["O", "12k", 0.5, 0, 0.1493]]}}, "measured": ["Measured at an unlisted temperature: a = 5.865 Å and c = 23.099 Å (Collomb et al., Journal of Magnetism and Magnetic Materials, 1986; COD 1008328). The relaxed volume is 0.4% larger. In the measured cell, the relaxed fractional coordinates put every atom within 0.07 Å of its measured place."], "notes_on_the_results": {"notes": ["Relaxed BaFe₁₂O₁₉: space group P6_3/mmc, 64 atoms in the primitive cell, 10.79 Å³ per atom, 5.34 g/cm³", "Neighbours: Ba has 12 O (6 at 2.87 and 6 at 2.94 Å) [BaO₁₂ anticuboctahedron]. Fe1 and Fe4 have 6 O at 1.96 to 2.07 Å [FeO₆ octahedron, angles 80 to 99°]. Fe2 has 5 O (3 at 1.85 and 2 at 2.29 Å) [distorted FeO₅ trigonal bipyramid]. Fe3 has 4 O (3 at 1.88 and 1 at 1.89 Å) [FeO₄ tetrahedron]. Fe5 has 6 O at 1.93 to 2.11 Å [FeO₆ octahedron, angles 82 to 98°]. O1 has 4 Fe (3 at 1.98 and 1 at 2.29 Å). O2 and O4 have 4 Fe at 1.88 to 2.11 Å. O3 has 3 Fe (1 at 1.85 and 2 at 2.07 Å) and 2 Ba at 2.94 Å. O5 has 3 Fe (2 at 1.93 and 1 at 1.96 Å) and 1 Ba at 2.87 Å. The shortest Fe–Fe distance is 2.76 Å and Ba–Fe 3.39 Å.", "Formation energy: −1.929 eV per atom, from bcc Ba (space group Im-3m), ferromagnetic bcc Fe (space group Im-3m) and O₂ molecules.", "Magnetism: undecided, since a doubled cell would be over our limit of 80 atoms, and so no order that alternates from cell to cell was tried. The results here are for the lowest order that was found without doubling the cell, which is ferrimagnetic, with a net moment of 20.00 μB per formula unit (μ₀M = 0.675 T). That doubt is from r²SCAN's search. Spins are parallel out to 3.03 Å, and opposed in all of the Fe1–Fe3 pairs at 3.45 Å and in all of the Fe3–Fe5 pairs at 3.48 Å. The moments within atomic spheres, whose radii are about 0.4 of each atom's shortest bond and so grow with it, are Fe1 3.95, Fe2 3.70, Fe3 −3.72, Fe4 −3.88, Fe5 3.89, O1 0.41, O2 0.10, O3 0.04, O4 0.09, O5 0.19 μB. r²SCAN searched the magnetic orders from 87 collinear starts, and its best with opposed spins was then relaxed in r²SCANh, as were parallel spins. In r²SCANh it lies 254 meV per Fe below them. In r²SCAN itself, the best order with opposed spins lies 346 meV per Fe below parallel spins.", "r²SCAN had relaxed the crystal to 10.79 Å³ per atom.", "Band gap (r²SCANh): 2.20 eV, from the top of the valence bands at Γ in the majority spin to the bottom of the conduction bands at Γ in the other. The least direct gap within one spin is 2.62 eV, at Γ. On this structure r²SCAN's gap is 0.92 eV, and its least direct gap within one spin is 1.36 eV."]}, "run_times": {"this_calculation": ["The learned potential PET-OMat, first guess at the structure, which DFT may not use (64 atoms): 13 s on 4 vCPUs (Intel Xeon).", "r²SCAN single point, 93 runs (64 atoms): from 17 s (50 k-points, light settings) to 3.2 min (50 k-points, spin-polarised, light settings) on 16 vCPUs, summing to 94 min.", "r²SCAN single point, 2 runs (64 atoms, 9 k-points, spin-polarised): 33 to 40 s each on 4 vCPUs (AMD EPYC).", "r²SCAN relaxation, 3 runs (64 atoms, 50 k-points, spin-polarised): from 47 s (5 steps) to 3.4 min (8 steps) on 16 vCPUs, summing to 5.3 min.", "r²SCANh single point, 3 runs (64 atoms, 9 k-points, spin-polarised): 48 to 83 s each on 32 vCPUs (AMD EPYC), summing to 3.5 min.", "PBEsol+U single point, 2 runs (64 atoms, 9 k-points, spin-polarised): 25 to 28 s each on 4 vCPUs (AMD EPYC).", "r²SCANh single point, 2 runs (64 atoms, 9 k-points, spin-polarised): 4.8 to 6.4 min each on 32 vCPUs.", "r²SCANh relaxation, 2 runs (64 atoms, 9 k-points, spin-polarised, 5 steps): 2.0 to 2.3 min each on 32 vCPUs (AMD EPYC).", "r²SCAN single point with band energies, 3 runs (64 atoms, 98 k-points, spin-polarised): from 53 s (bands at 10 k-points) to 2.9 min (bands at 13 k-points) on 16 vCPUs, summing to 6.5 min.", "r²SCANh single point with band energies (64 atoms, 9 k-points, bands at 2 k-points, spin-polarised): 2.2 min on 32 vCPUs (AMD EPYC).", "Together these used 40 vCPU-hours."]}}